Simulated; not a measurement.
{"formula": "V2H", "space_group": "C2/m", "property": "plasma frequency and Fermi velocity", "method": {"name": "r²SCAN", "program": "The DFT code and BoltzTraP2 26.3.1", "known_error": "In our tests on 28 metals, its plasma frequencies missed the measured ones by 13% in the median and were mostly too high, most of all in the magnets Fe and FeSn, at 1.7 and 2.6 times the measured."}, "notes": ["BoltzTraP2 interpolated the bands from 1876 irreducible k-points. The sums over the Fermi surface are at 300 K, without spin–orbit coupling. The plasma frequency is Drude's, unscreened. All electrons are taken to have one mean free path λ, which isn't calculated. Correlations that make electrons heavier are left out.", "The remaining notes are on the crystal's structure and ground state.", "A real form can lie above another if it is made at high pressure or temperature. DFT can also misrank two forms, as r²SCAN puts rutile above anatase, and hcp Co above bcc."], "caution": "The crystal's structure or ground state is in some doubt; see the notes after the results.", "values": {"plasma_frequency_eV": 5.67, "rms_fermi_velocity_1e5_m_per_s": 4.04, "resistivity_times_mean_free_path_1e-16_ohm_m2": 6.99, "lowest_plasma_frequency_eV": 4.92, "highest_plasma_frequency_eV": 6.37, "resistivity_times_mean_free_path_along_best_axis_1e-16_ohm_m2": 5.44, "resistivity_times_mean_free_path_along_worst_axis_1e-16_ohm_m2": 9.12}, "structure": {"cell": {"a": 4.423, "b": 2.934, "c": 4.424, "beta": 97.23}, "sites": [["V", "4i", 0.2698, 0, 0.7329], ["H", "2a", 0, 0, 0]], "relaxed_in": "r²SCAN", "starting_structure": "a calculated one from the Materials Project"}, "ground_state": {"method": "r²SCAN", "program": "dft", "energy_above_hull_meV_per_atom": 9, "magnetic_order": "none"}, "notes_on_the_results": {"notes": ["The plasma frequency is 6.37 eV along b, 5.63 at 2° from [101] and 4.92 at 2° from [10−1], with a root mean square of 5.67. On their own k-mesh, these sums have 0.72 states per eV and atom at the Fermi level.", "The resistivity times λ is 5.44 × 10⁻¹⁶ Ω m² along b, 7.39 at 2° from [101] and 9.12 at 2° from [10−1], with a harmonic mean of 6.99.", "The remaining notes are on the crystal's structure and ground state.", "The crystal lies 9 meV per atom above another structure of this formula, one built by analogy with a form of Ta₂H, in space group C222."]}, "run_times": {"this_property": ["r²SCAN single point with band energies, 3 runs (3 atoms, 1,575 k-points): from 10 s (bands at 693 k-points) to 14 s (bands at 320 k-points) on 4 vCPUs (AMD EPYC), summing to 38 s.", "BoltzTraP2, band interpolation and Boltzmann transport, 2 runs (3 atoms, 4 bands): 10 s (693 irreducible k-points) and 21 s (1,876 irreducible k-points) on 4 vCPUs (AMD EPYC).", "Together these used 4.6 vCPU-minutes."]}}